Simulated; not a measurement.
{"formula": "C10H8N8Pt", "space_group": "C2/c", "property": "effective masses", "method": {"name": "r²SCAN+rVV10 without spin–orbit coupling or phonons, as the bare bands' conductivity masses, averaged over each edge's carriers at 300 K", "program": "The DFT code and BoltzTraP2 26.3.1"}, "notes": ["A carrier's mass is the harmonic mean over directions.", "The distance to the next band is the least at one k-point, among the states within 0.1 eV of the edge.", "A density-of-states mass gives the effective density of states at 300 K, and can lie under the conductivity mass where a band isn't parabolic.", "Spin–orbit coupling on its heavy atoms can change the masses markedly.", "Coordinates of k are in the reciprocal axes of the conventional cell.", "The remaining notes are on the crystal's structure and ground state.", "r²SCAN makes azides too stable beside N₂. So an azide can seem stable though the real one would release energy by giving off N₂.", "In a crystal of molecules, the gap in r²SCAN+rVV10 was typically 35 to 45% narrower than by G₀W₀ in our tests."], "values": {"electron_mass_mₑ": 28, "electron_masses_by_direction_mₑ": {"at 14° from c": 24, "along b": 27, "at 14° from the normal to the bc plane": 34}, "electron_density_of_states_mass_mₑ": 18, "effective_density_of_conduction_states_at_300_K_per_cm3": 2e+21, "conduction_bottom_at": "near k = (0.08, 0, 0.28)", "distance_to_the_next_conduction_band_eV": 0.0, "hole_mass_mₑ": 24, "hole_masses_by_direction_mₑ": {"along c": 17, "along b": 26, "normal to the bc plane": 37}, "hole_density_of_states_mass_mₑ": 18, "effective_density_of_valence_states_at_300_K_per_cm3": 1.9e+21, "valence_top_at": "zone-boundary point k = (0, 1, 0.5)", "distance_to_the_next_valence_band_eV": 0.0}, "structure": {"cell": {"a": 10.869, "b": 15.267, "c": 6.897, "beta": 95.57}, "sites": [["Pt", "4e", 0, 0.1063, 0.25], ["C", "8f", 0.0645, 0.0747, 0.7903], ["C", "8f", 0.1371, 0.1491, 0.8239], ["C", "8f", 0.1941, 0.4431, 0.0561], ["C", "8f", 0.2303, 0.0152, 0.4051], ["C", "8f", 0.241, 0.36, 0.0986], ["N", "8f", 0.0633, 0.3284, 0.4972], ["N", "8f", 0.0888, 0.2645, 0.422], ["N", "8f", 0.1126, 0.0064, 0.3294], ["N", "8f", 0.1239, 0.1991, 0.3464], ["H", "8f", 0.0987, 0.2134, 0.7891], ["H", "8f", 0.0995, 0.4521, -0.0047], ["H", "8f", 0.1828, 0.3028, 0.074], ["H", "8f", 0.2377, 0.4184, 0.5683]], "relaxed_in": "r²SCAN+rVV10", "starting_structure": "a measured one from the Crystallography Open Database"}, "ground_state": {"method": "r²SCAN+rVV10", "program": "dft", "energy_above_hull_meV_per_atom": 316, "magnetic_order": "none"}, "notes_on_the_results": {"notes": ["Two bands meet at the valence top, to within 5 meV."], "on_the_method": {"known_error": "We have no test on crystals of molecules or on bands as narrow as its electrons' and holes', whose masses depend strongly on the functional, and whose real carriers often hop as small polarons."}}, "run_times": {"this_property": ["r²SCAN+rVV10 single point with band energies, 6 runs (54 atoms, 24 k-points): from 10 s (bands at 5 k-points) to 61 s (bands at 320 k-points) on 16 vCPUs (Intel Xeon), summing to 3.2 min.", "BoltzTraP2, band interpolation and Boltzmann transport (54 atoms, 6 bands, 214 irreducible k-points): 4 s on 4 vCPUs (AMD EPYC).", "Together these used 52 vCPU-minutes."]}}